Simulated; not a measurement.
{"step": "CHCHCCO* → CHCHC* + CO*", "face": "Ir(111)", "about": "Part of a network of reactions for the thermal atomic layer deposition of Ir on itself. The slab was cut from the crystal at rev-vdW-DF2's lattice (a = 3.859 Å), and is 11.1 Å thick, with its lowest 67% of atoms held. In rev-vdW-DF2's tests of this slab with Cl, CO and an adatom, a finer k-mesh than the energies' moved an energy of adsorption by up to 0.02 eV (1.0%), a wider cell (where the site was the same) by 0.05 eV (2.3%), and more held layers by 0.06 eV (2.9%), where the percentages are of those energies' mean size.", "method": "Plane-wave PAW DFT in our DFT code. rev-vdW-DF2 made the structures and vibrations, from starts that learned potentials proposed, and r²SCAN+rVV10, optB88-vdW and RPBE are single points on those structures. optB88-vdW is close kin to rev-vdW-DF2, so their agreement shows little, and RPBE has no dispersion, so it binds large fragments too weakly. A star marks what is adsorbed. Each fragment is alone in its cell on a clean face, where a film that grows is crowded and rough. Energies are electronic, with no zero-point energy unless they say so. The slab is Ir96, with its lowest 64 atoms held, in a cell of 1.03 nm² by 27.5 Å, with a dipole correction. Its k-mesh is 2×2 shifted for structures and 3×3 shifted for energies, which are extrapolated from a Gaussian smearing of 0.2 eV. Each energy had a search for lower electronic states. rev-vdW-DF2's also tested for a magnet, and the other methods have spin only where it found one. Wavenumbers are with the slab held still, so by the reduced mass the stretch of a bond to one of its atoms is too low, by up to about half where that atom is much the lighter. Reactants and products are each at their lowest found, and apart, from runs that aren't among those timed here. Atoms count as bonded within 1.22 times the sum of their covalent radii plus 0.1 Å, and hollows of different stacking aren't told apart.", "search": "The learned potential PET-MAD began 18 scans and 40 guesses with the bonds half made, and refined the lowest, which it also tried at 24 other places. Another learned potential climbed from 32 copies of the lowest tops. DFT tried 2 of the lowest paths, and a lower one may exist. Moves between sites and conformers are taken to be faster than the step. One calculator jumped between all these structures, which is the likely cause of any warning on its trajectory's energy.", "known_errors": ["Against 15 barriers of small molecules on Ru, Rh, Ir and NiAl, derived from measurements (three are those of functionals that match molecular beams, one of them RPBE), the mean absolute error was 0.41 eV (46% of the mean size) in rev-vdW-DF2, 0.50 (55%) in r²SCAN+rVV10, 0.35 (39%) in optB88-vdW and 0.16 (18%) in RPBE. On average rev-vdW-DF2 put the 7 from the gas 0.56 eV (77%) too low, the 5 splittings on the surface 0.29 eV (31%) too low and the 3 recombinations 0.28 eV (22%) too high. In rev-vdW-DF2, 29 differences between them of over 0.2 eV (0.87 on average) were 58% off, and 86% had the right sign. So rev-vdW-DF2 missed our pass mark (0.2 eV and 25%, with differences under 50% off and 85% right in sign). RPBE met it. Trends between faces are barely tested. No measured case had a halogen, a precursor or a large ligand, or was on Mo or a silicide.", "A random 162 steps were searched again on PET-MAD alone, about three times as hard and from another seed. In rev-vdW-DF2 its top was over 0.1 eV lower (about 14% of a typical barrier) in 24, and that much higher in 11. Only 10 of the lower ones were converged saddles that lead to the products, and those were at most 0.5 eV lower.", "As a test of the program alone, VASP made r²SCAN+rVV10 single points on the same structures for 1099 steps of smaller fragments without spin. Its barriers differed from our DFT code's by a mean 0.004 eV (0.6% of their mean size), and by at most 0.03."], "outcome": "The top is a saddle that was converged on DFT's forces, with a negative curvature along its mode. DFT relaxations from its two sides gave the structures before and after it. Those could stop at 0.05 eV/Å, so either may be a shelf and no true minimum.", "top_above_the_reactants_eV": {"rev-vdW-DF2": 0.33, "r²SCAN+rVV10": 0.2, "optB88-vdW": 0.36, "RPBE": 0.29, "range": "0.16 eV, 54% of their mean size (0.16 eV without RPBE)"}, "reaction_energy_eV": {"rev-vdW-DF2": -0.89, "r²SCAN+rVV10": -1.1, "optB88-vdW": -0.89, "RPBE": -0.99, "range": "0.21 eV, 22% of their mean size (0.21 eV without RPBE)", "signs": "agree"}, "rates": {"about": "By transition-state theory, at kT/h over the highest in free energy of the top and the two sides, with no tunnelling, diffusion or count of equivalent paths. Where two fragments meet, a constant is per site, and is to be multiplied by both coverages. The adsorbate's atoms vibrate harmonically on a rigid slab, with imaginary modes and those under 50 cm⁻¹ raised to that, which understates the entropy of what is loosely bound.", "°C": [200, 300, 400], "forward": {"rev-vdW-DF2_zero_point_change_to_the_top_eV": -0.04, "rev-vdW-DF2_prefactor_over_the_top_at_300_°C_per_s": "1.3e+13", "log10_rate_constant_per_s": {"rev-vdW-DF2": [9.9, 10.5, 11.0], "r²SCAN+rVV10": [11.3, 11.7, 12.0], "optB88-vdW": [9.7, 10.3, 10.8], "RPBE": [10.4, 10.9, 11.3], "range": [1.6, 1.4, 1.2], "range_without_RPBE": [1.6, 1.4, 1.2]}}, "backward": {"rev-vdW-DF2_zero_point_change_to_the_top_eV": -0.03, "rev-vdW-DF2_prefactor_over_the_top_at_300_°C_per_s": "3.2e+12", "log10_rate_constant_per_s": {"rev-vdW-DF2": [-0.2, 2.0, 3.6], "r²SCAN+rVV10": [-1.1, 1.3, 3.0], "optB88-vdW": [-0.5, 1.8, 3.4], "RPBE": [-0.9, 1.5, 3.2], "range": [0.9, 0.7, 0.6], "range_without_RPBE": [0.9, 0.7, 0.6]}}}, "in_rev-vdW-DF2": {"apart": {"CHCHCCO*": "C to 2 Ir (×2); C to 1 Ir (×2)", "CHCHC*": "C to 3 Ir; C to 1 Ir; C to 2 Ir", "CO*": "C to 1 Ir"}, "along_the_path": {"before": {"eV_against_the_top_on_the_structures_mesh": -0.33, "parting_C5–C6_Å": 1.48, "bonded": "C to 2 Ir; C to 1 Ir (×2); C to 3 Ir"}, "top": {"eV_against_the_top_on_the_structures_mesh": 0.0, "parting_C5–C6_Å": 1.81, "bonded": "C to 2 Ir; C to 1 Ir (×2); C to 3 Ir"}, "after": {"eV_against_the_top_on_the_structures_mesh": -0.73, "parting_C5–C6_Å": 2.8, "bonded": "C to 2 Ir; C to 1 Ir (×2); C to 3 Ir"}}, "at_the_top": {"bonds_to_the_slab_Å": {"C1–Ir(s)": [2.02, 2.32], "C3–Ir(s)": [2.18], "C5–Ir(s)": [1.96, 2.23, 2.23], "C6–Ir(s)": [1.89]}, "own_bonds_Å": {"C1–H2": 1.1, "C1–C3": 1.44, "C3–H4": 1.09, "C3–C5": 1.44, "C5–C6": 1.81, "C6–O7": 1.17}, "bader_charge_e": -0.57, "bader_charges_e": {"C1": -0.22, "H2": 0.07, "C3": -0.05, "H4": 0.09, "C5": -0.33, "C6": 0.94, "O7": -1.07}, "work_function_eV": {"clean": 5.75, "with_it": 5.4}, "d_band_centre_of_the_bonded_atoms_when_clean_eV": -2.13, "largest_move_of_a_slab_atom_Å": 0.28, "wavenumbers_cm-1": "414i 68 157 220 271 336 416 454 478 498 602 661 770 885 1044 1144 1197 1307 1878 2963 3050", "structure_Å": "C1 0.00 0.00 1.73; H2 0.19 -0.89 2.35; C3 -1.11 0.80 2.16; H4 -1.73 0.50 3.02; C5 -1.34 2.03 1.46; C6 -2.78 2.91 2.12; O7 -2.93 3.14 3.26; Ir(s) -1.63 0.28 0.11; Ir(s) 1.16 0.36 0.12; Ir(s) -3.06 2.79 0.25; Ir(s) -0.20 2.81 0.06"}}, "run_times": ["a search for a fragment's poses with the learned potential PET-MAD (103 atoms): 891 s on 16 vCPUs (AMD EPYC).", "a search for a step's saddles with the learned potential PET-MAD (103 atoms): 1,206 s on 16 vCPUs (AMD EPYC).", "rev-vdW-DF2 search for a saddle and its ends in our DFT code, with the learned potential PET-MAD choosing the steps (103 atoms): 1,138 s on 16 vCPUs (Intel Xeon).", "rev-vdW-DF2 relaxation of a slab in our DFT code (96 atoms): 58 s on 16 vCPUs (AMD EPYC).", "rev-vdW-DF2 single point on a slab in our DFT code, with a search for lower electronic states, 3 runs (96 to 103 atoms): 30 to 716 s each on 16 vCPUs (AMD EPYC).", "r²SCAN+rVV10 single point on a slab in our DFT code, with a search for lower electronic states, 2 runs (96 to 103 atoms): 206 to 378 s each on 16 vCPUs (AMD EPYC).", "optB88-vdW single point on a slab in our DFT code, with a search for lower electronic states, 2 runs (96 to 103 atoms): 52 to 102 s each on 16 vCPUs (AMD EPYC).", "RPBE single point on a slab in our DFT code, with a search for lower electronic states, 2 runs (96 to 103 atoms): 39 to 86 s each on 16 vCPUs (AMD EPYC).", "searches for saddles and their ends with a learned potential, and not DFT (103 atoms): 19 s on one shared H100.", "rev-vdW-DF2 force constants of an adsorbate by finite differences in our DFT code, 2 runs (103 atoms): 512 to 798 s each on 16 vCPUs (AMD EPYC)."]}